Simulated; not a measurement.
{"formula": "La6NiTe5", "space_group": "C2/m", "property": "band gap", "method": {"name": "HSE06, without phonons or spin–orbit coupling", "program": "dft", "known_error": "In our tests HSE06 left no gap in two magnets that are measured to have one of about 1 eV or more."}, "notes": ["The calculation keeps the crystal's symmetry, so it could miss a gap that needs orbitals or charges to order, or atoms to pair."], "caution": "Some of these results are doubtful; see the notes after them.", "values": {"band_gap_eV": 0.0, "sizes_of_the_largest_moments_within_atomic_spheres_μB": {"Ni": 0.39}}, "structure": {"cell": {"a": 7.88, "b": 13.511, "c": 7.834, "beta": 109.65}, "sites": [["Ni", "2a", 0, 0, 0], ["La", "4i", 0.228, 0, 0.7575], ["La", "8j", 0.2266, 0.1521, 0.2275], ["Te", "2d", 0, 0.5, 0.5], ["Te", "4g", 0, 0.3358, 0], ["Te", "4h", 0, 0.1799, 0.5]], "relaxed_in": "r²SCAN+rVV10", "starting_structure": "a guess, made by putting other elements into a known structure and scaling its cell"}, "ground_state": {"method": "r²SCAN+rVV10", "program": "dft", "energy_above_hull_meV_per_atom": 17, "band_gap_eV": 0.0, "band_gap_with_spin_orbit_eV": 0.0, "magnetic_order": "ferromagnetic", "kind_of_order_is_decided_in_this_method": false}, "notes_on_the_results": {"notes": ["Neither spin has a gap at the Fermi level in HSE06.", "HSE06's run for the gap ends with other moments than the ground state's: the net moment per formula unit goes from 0.95 to 0.61 μB.", "The remaining notes are on the crystal's structure and ground state.", "The magnetic order is undecided, since a rougher run with opposed spins, which are slight within the atomic spheres, ended near or below parallel spins and wasn't followed up. DFT often gives a metal weak moments that the real one lacks, so this one's may not be real."]}, "run_times": {"this_property": ["HSE06 single point with band energies (12 atoms, 36 k-points, bands at 11 k-points, spin-polarised): 5.5 min on 16 vCPUs (Intel Xeon).", "PBEsol+U single point (12 atoms, 8 k-points, spin-polarised): 19 s on 4 vCPUs (Intel Xeon).", "HSE06 single point (12 atoms, 36 k-points, spin-polarised): 2.0 min on 16 vCPUs (AMD EPYC).", "Together these used 2.0 vCPU-hours."]}}